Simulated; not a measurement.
{"formula": "Na2PbPuCl8", "space_group": "P2/m", "property": "Bader charges", "method": {"name": "r²SCAN+U (U = 1 eV on Pu), with Bader's analysis of the density", "program": "our DFT code", "known_error": "In our tests on over 100 crystals, our DFT code's and VASP's mean charges of an element differed by 0.01 e in the median, and by about 0.3 e at most, in perchlorates, where our DFT code's match a calculation with all the electrons."}, "notes": ["Sites are numbered by element in the order of the structure's list, and are given only where an element's atoms differ by 0.05 e or more.", "A Bader charge is not an oxidation state: in a salt it's usually smaller, and in an alloy it also counts how the atoms share the space.", "Our own script averages the atoms' charges, and gives any maximum of the density on a bond between two like atoms of a non-metal or metalloid to those atoms.", "The values leave out spin–orbit coupling.", "The remaining notes are on the crystal's structure and ground state.", "Without spin–orbit coupling, the gap in r²SCAN+U of a compound of Pb, Bi or Po can be far wider than the real one, as it is in PbTe and Bi₂Te₃.", "r²SCAN+U can choose the wrong magnetic order, or give one to a crystal that really has none."], "caution": "The crystal's structure or ground state is in some doubt; see the notes after the results.", "values": {"mean_charges_e": {"Na": 0.89, "Pb": 1.37, "Pu": 2.31, "Cl": -0.68}, "charges_of_unlike_sites_e": {"Cl1": -0.77, "Cl2": -0.67, "Cl3": -0.65}, "mean_basin_volumes_Å3": {"Na": 9.7, "Pb": 25.1, "Pu": 18.1, "Cl": 35.4}}, "structure": {"cell": {"a": 6.42, "b": 8.505, "c": 6.46, "beta": 92.27}, "sites": [["Na", "2i", 0, 0.2408, 0], ["Pb", "1g", 0.5, 0, 0.5], ["Pu", "1h", 0.5, 0.5, 0.5], ["Cl", "2m", 0.2324, 0, 0.1532], ["Cl", "2n", 0.2398, 0.5, 0.1806], ["Cl", "4o", 0.2712, 0.2776, 0.657]], "relaxed_in": "r²SCAN+U (U = 1 eV on Pu)", "starting_structure": "a calculated one from the Alexandria database"}, "ground_state": {"method": "r²SCAN+U", "program": "our DFT code", "energy_above_hull_meV_per_atom": 42, "magnetic_order": "ferromagnetic", "kind_of_order_is_decided_in_this_method": false}, "notes_on_the_results": {"notes": ["The remaining notes are on the crystal's structure and ground state.", "The ground state's moments on plutonium are the spins alone, without the orbital moments that spin–orbit coupling brings. The real moments on plutonium, and their order, may be quite different, or they may vanish.", "The magnetic order is undecided, since the lowest states are too close to rank with confidence."]}, "run_times": {"this_property": ["Our DFT code, r²SCAN+U single point with Bader charges (12 atoms, 120 k-points, spin-polarised): 30 s on 16 vCPUs (Intel Xeon)."]}}